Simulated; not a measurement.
{"formula": "Nb2Ni2Ru", "space_group": "P4/mbm", "property": "relaxed structure and formation energy", "method": {"name": "r²SCAN", "program": "dft", "known_error": "On alloys and other crystals with few anions or none in our tests, it missed measured formation enthalpies by 0.05 eV per atom and volumes by 1.5% on average. Its competing phases and elements may have used any of our builds. Put on one zero, their energies agreed within 0.13 meV per atom in nine of ten, but about one magnetic run in fifty ended in another state."}, "notes": ["A learned potential took the relaxation's first steps, and DFT finished it. No distortion of lower symmetry was looked for, except any that an order of spins or orbitals brings, so the crystal may be unstable against one.", "The hull is built from a list of measured and predicted phases of these elements, in the same method. Most of those were relaxed by a learned potential and then loosely by DFT, which in a few left the potential's cell as it was.", "In our tests the cohesive energies of 22 transition metals missed by 0.4 eV per atom on average, and a compound carries its elements' errors in proportion.", "The states at the Fermi level are averaged over about 0.1 eV.", "The formation energy is relative to bcc Nb, ferromagnetic fcc Ni and hcp Ru.", "Our list of phases has no other structure of this formula, so none was compared."], "structure": {"cell": {"a": 6.716, "c": 3.118}, "sites": [["Nb", "4g", 0.1809, 0.6809, 0], ["Ni", "4h", 0.3772, 0.8772, 0.5], ["Ru", "2b", 0, 0, 0.5]], "relaxed_in": "r²SCAN", "before_relaxation": {"source": "a calculated one from the Alexandria database", "space_group": "P4/mbm", "cell": {"a": 6.759, "c": 3.17}, "sites": [["Nb", "4g", 0.1795, 0.6795, 0], ["Ni", "4h", 0.3768, 0.8768, 0.5], ["Ru", "2b", 0, 0, 0.5]]}}, "values": {"formation_energy_eV_per_atom": -0.216, "energy_above_hull_meV_per_atom": 72, "cohesive_energy_eV_per_atom": 5.91, "band_gap_eV": 0.0, "states_at_fermi_level_per_eV_per_atom": 0.62, "unenhanced_sommerfeld_coefficient_mJ_per_K2_per_mol_of_atoms": 1.45, "density_g_per_cm3": 9.55, "volume_Å3_per_atom": 14.06, "magnetic_order": "none", "dimensions_of_bonding": 3, "is_polar": false, "nearest_neighbours_Å": {"Ni–Ni": 2.33, "Nb–Ni": 2.43, "Ni–Ru": 2.66}, "neighbours": {"Nb": "6 Ni (2 at 2.43 and 4 at 2.60 Å), 4 Ru at 2.92 Å and 2 Nb at 3.12 Å", "Ni": "1 Ni at 2.33 Å, 6 Nb (2 at 2.43 and 4 at 2.60 Å) and 2 Ru at 2.66 Å", "Ru": "4 Ni at 2.66 Å, 8 Nb at 2.92 Å and 2 Ru at 3.12 Å"}, "lowest_mixture_of_other_formulas": [{"formula": "NbNi3", "space_group": "Pmmn", "share_of_atoms": 0.533, "formation_energy_eV_per_atom": -0.281, "structure_is_from": "the Materials Project"}, {"formula": "NbRu", "space_group": "Immm", "share_of_atoms": 0.267, "formation_energy_eV_per_atom": -0.309, "structure_is_by_analogy": true}, {"formula": "Nb2Ru", "space_group": "P-3m1", "share_of_atoms": 0.2, "formation_energy_eV_per_atom": -0.275, "structure_is_from": "OQMD"}], "energy_above_that_mixture_meV_per_atom": 72}, "notes_on_the_results": {"notes": ["No lower state came from starting with parallel or opposed spins."]}, "run_times": {"relaxation_and_ground_state": ["The learned potential PET-OMat, first guess at the structure, which DFT may not use (10 atoms): 8 s on 4 vCPUs (Intel Xeon).", "r²SCAN single point, 10 runs: from 14 s (10 atoms, 216 k-points, light settings) to 73 s (20 atoms, 108 k-points, spin-polarised, light settings) on 4 vCPUs (Intel Xeon), summing to 5.2 min.", "r²SCAN single point (20 atoms, 108 k-points, spin-polarised, light settings): 19 s on 16 vCPUs (Intel Xeon).", "r²SCAN relaxation (10 atoms, 252 k-points, 6 steps): 30 s on 4 vCPUs (Intel Xeon).", "r²SCAN single point with band energies (10 atoms, 350 k-points, bands at 168 k-points): 16 s on 16 vCPUs (Intel Xeon).", "Together these used 33 vCPU-minutes."]}}